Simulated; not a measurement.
{"material": "LuSi on 6H-SiC(0001)", "family": "contacts to silicon carbide", "design": {"semiconductor": "6H-SiC", "face": "(0001)", "contact": "LuSi"}, "name": "LuSi on 6H-SiC(0001)", "semiconductor": "6H-SiC", "semiconductor_face": "(0001)", "contact": "LuSi", "contact_structure": "CrB type", "contact_space_group": "Cmcm", "spin": "none, so any magnetic order is left out", "terminating_element": null, "segregated_element": null, "method": "Periodic cells of alternating semiconductor and contact, each with two interfaces and its own orientation of the contact, which takes the strain. The learned potential PET-MAD chose each cell's endings and arrangement. Our DFT code then relaxed all but the semiconductor's middle in r²SCAN (PAW, 480 eV). A barrier joins r²SCAN's Fermi level to the bulk's HSE06 band edges through the electrostatic potential in that middle, with spin–orbit coupling in the valence edge. It is the named face's, and the interface energy is the mean of that face's and the opposite one's. The interface energy is against the bulk semiconductor and the strained contact, whose strain energy is the learned potential's, at the chemical potentials given, which are in the middle of any range that is left free, and against the pure element for any added atoms. That with no reservoir has each cell at the potentials that favour it least, of those that the two crystals allow. A relaxation has settled once its forces are under 0.12 eV/Å and the next step promises under 0.03 eV, or once they are under 0.35 eV/Å and two steps have gained under 0.03 eV.", "check_against_measurements": {"summary": "This method failed its comparison with measurements on such contacts. Against 8 published barriers of cleanly laid or reacted contacts on bare 6H-SiC, it was 0.39 eV off (root mean square), and 0.18 eV too high on average. Seven more, on oxygen-covered 3C-SiC, were 0.71 eV too low. Over all 15, the difference between two contacts was 0.51 eV off, which is worse than the 0.41 eV of predicting none, and had the right sign in only 12 of 23 pairs that differ by 0.2 eV or more. Most compounds, and interface energies, are unchecked. The calculated gaps are 0.11 to 0.14 eV under the measured ones in Hara's thesis (Kyoto University). So these values are this method's, and aren't known to be a real contact's.", "properties": {}}, "known_limit": "Where our DFT code holds a lanthanide's 4f shell in the core, it uses pslibrary's PAW files with an added f projector. That projector was set by agreement with VASP, so a repeat in VASP isn't wholly independent.", "notes": ["on this polar face the barrier is rough, as the potential's slope in the semiconductor's middle is followed in a straight line to the face", "the 4f electrons of Lu are held in the core, as for a trivalent atom", "every interface is clean and at 0 K; the search lets the outer 3 to 4 Å of each crystal mix, which for a reactive metal can take up most or all of the contact, as that may be only 11 Å thick", "the search is short and can miss the lowest arrangement, and the barriers have no image lowering or band bending", "the k-mesh is shifted to leave out the zone's centre, so states at a band's very edge aren't sampled; a negative barrier means that the Fermi level lies in the band, and its size is rough", "VASP supplied the band edges' small steps from the k-mesh to the true extrema, and the spin–orbit shift", "the search could add or remove outer atoms, so the element that meets the contact needn't be the one that usually ends this face"], "electron_barrier_eV": 0.87, "hole_barrier_eV": 2.04, "hse06_band_gap_eV": 2.91, "interface_energy_J_per_m2": 2.03, "interface_energy_with_no_reservoir_J_per_m2": 2.08, "values_are": "means over the cells", "cells_without_a_result": 0, "barrier_standard_error_eV": 0.14, "barrier_standard_error_is": "from the 0.27 eV by which such a contact's cells usually scatter", "chemical_potentials_against_the_elements_eV": {"Si": -0.36, "C": -0.36, "Lu": -1.39}, "cells": [{"contact_face": "(111)", "contact_strains_percent": [0.8, -4.2], "area_angstrom2": 57.4, "formula": "C63Lu20Si83", "electron_barrier_eV": 0.87, "hole_barrier_eV": 2.04, "interface_energy_J_per_m2": 1.92, "rough_electron_barrier_at_the_opposite_face_eV": 1.76, "k_mesh": [6, 4, 1], "largest_force_eV_per_angstrom": 0.096, "relaxation_settled": true, "thickest_mixed_layer_angstrom": 0.0, "contact_atoms": 40, "contact_atoms_over_3.6_angstrom_from_the_semiconductors": 24, "structure_from_the_learned_potential": {"lattice_angstrom": [[0.0, 5.329, 0.0], [-10.768, -2.664, 0.0], [4.159, -0.551, 36.354]], "species": ["Lu", "Lu", "Si", "Si", "Si", "Si", "Lu", "Lu", "Lu", "Lu", "Si", "Si", "C", "C", "C", "C", "C", "C", "C", "Si", "Si", "Si", "Si", "Si", "Si", "Si", "C", "C", "C", "C", "C", "C", "C", "Si", "Si", "Si", "Si", "Si", "Si", "Si", "C", "C", "C", "C", "C", "C", "C", "Si", "Si", "Si", "Si", "Si", "Si", "Si", "C", "C", "C", "C", "C", "C", "C", "Si", "Si", "Si", "Si", "Si", "Si", "Si", "C", "C", "C", "C", "C", "C", "C", "Si", "Si", "Si", "Si", "Si", "Si", "Si", "C", "C", "C", "C", "C", "C", "C", "Si", "Si", "Si", "Si", "Si", "Si", "Si", "C", "C", "C", "C", "C", "C", "C", "Si", "Si", "Si", "Si", "Si", "Si", "Si", "C", "C", "C", "C", "C", "C", "C", "Si", "Si", "Si", "Si", "Si", "Si", "Si", "C", "C", "C", "C", "C", "C", "C", "Si", "Si", "Si", "Si", "Si", "Si", "Si", "Si", "Si", "Lu", "Lu", "Lu", "Lu", "Si", "Si", "Si", "Si", "Lu", "Lu", "Lu", "Lu", "Si", "Si", "Si", "Si", "Lu", "Lu", "Lu", "Lu", "Si", "Si", "Si", "Si", "Lu", "Lu"], "cartesian_positions_angstrom": [[-9.717, 2.951, -14.977], [-4.358, 1.569, -14.985], [-1.82, 0.383, -14.902], [-7.204, 1.606, -14.888], [-6.349, 0.15, -13.209], [-0.921, 4.447, -13.124], [-3.764, 4.205, -12.71], [-9.182, 0.37, -12.454], [-1.634, 1.832, -12.316], [-7.126, 2.804, -12.292], [-9.882, -2.197, -12.261], [-4.627, 1.443, -12.199], [-3.063, 3.506, -10.458], [-9.245, -1.772, -10.44], [-7.716, 0.96, -10.436], [-10.747, 0.842, -10.431], [-6.134, 3.561, -10.355], [-4.6, 0.888, -10.357], [-1.54, 0.887, -10.266], [-1.53, 4.422, -9.845], [-7.654, -0.821, -9.826], [-4.597, -0.933, -9.781], [-9.249, 1.76, -9.766], [-6.166, 1.779, -9.745], [-0.018, 1.782, -9.728], [-3.062, 1.783, -9.704], [-7.704, -0.876, -7.912], [-1.535, 4.419, -7.893], [-4.603, -0.888, -7.878], [-9.24, 1.785, -7.871], [-6.159, 1.774, -7.858], [-10.758, -0.89, -7.841], [-3.085, 1.778, -7.828], [-7.701, 2.674, -7.257], [-6.152, -0.006, -7.252], [-3.062, -0.012, -7.244], [-0.014, 5.321, -7.242], [-9.23, 0.007, -7.24], [-1.536, 2.666, -7.23], [-4.619, 2.667, -7.228], [-9.226, 0.003, -5.344], [-6.155, -0.003, -5.351], [-7.695, 2.67, -5.354], [-3.076, -0.005, -5.343], [-4.62, 2.666, -5.336], [-0.004, -0.003, -5.342], [-1.537, 2.663, -5.334], [0.002, 1.775, -4.724], [-7.692, -0.887, -4.723], [-9.231, 1.779, -4.725], [-4.615, -0.888, -4.722], [-6.158, 1.777, -4.726], [-1.539, 4.439, -4.719], [-3.077, 1.773, -4.723], [0.0, 1.776, -2.831], [-7.692, -0.888, -2.831], [-9.23, 1.776, -2.831], [-4.615, -0.888, -2.831], [-6.153, 1.776, -2.831], [-1.538, 4.441, -2.831], [-3.077, 1.776, -2.831], [-1.538, 0.888, -2.204], [-9.23, -1.776, -2.204], [0.0, 3.553, -2.204], [-6.153, 3.553, -2.204], [-7.692, 0.888, -2.204], [-3.077, 3.553, -2.204], [-4.615, 0.888, -2.204], [-1.538, 0.888, -0.317], [-9.23, -1.776, -0.317], [0.0, 3.553, -0.317], [-6.153, 3.553, -0.317], [-7.692, 0.888, -0.317], [-3.077, 3.553, -0.317], [-4.615, 0.888, -0.317], [-9.23, 0.0, 0.314], [-6.153, 0.0, 0.314], [-7.692, 2.664, 0.314], [-3.077, 0.0, 0.314], [-4.615, 2.664, 0.314], [0.0, 0.0, 0.314], [-1.538, 2.664, 0.314], [-9.23, 0.0, 2.206], [-6.153, 0.0, 2.206], [-7.692, 2.664, 2.206], [-3.077, 0.0, 2.206], [-4.615, 2.664, 2.206], [0.0, 0.0, 2.206], [-1.538, 2.664, 2.206], [-1.538, 0.888, 2.831], [-9.23, -1.776, 2.831], [0.0, 3.553, 2.831], [-6.153, 3.553, 2.831], [-7.692, 0.888, 2.831], [-3.077, 3.553, 2.831], [-4.615, 0.888, 2.831], [-1.541, 0.892, 4.726], [-9.232, -1.771, 4.716], [-0.005, 3.556, 4.718], [-6.149, 3.553, 4.724], [-7.69, 0.896, 4.718], [-3.076, 3.55, 4.73], [-4.613, 0.882, 4.729], [-0.001, 1.78, 5.345], [-7.691, -0.881, 5.332], [-9.237, 1.781, 5.332], [-4.611, -0.896, 5.36], [-6.146, 1.775, 5.348], [-1.539, 4.447, 5.348], [-3.082, 1.774, 5.36], [-7.69, -0.882, 7.214], [-9.244, 1.785, 7.214], [-6.146, 1.765, 7.244], [-10.768, -0.88, 7.241], [-1.538, 4.459, 7.242], [-4.608, -0.906, 7.269], [-3.085, 1.777, 7.272], [-7.699, 2.663, 7.811], [-9.221, 0.016, 7.842], [-1.538, 2.687, 7.855], [-6.151, -0.017, 7.865], [-10.766, 2.674, 7.876], [-3.074, -0.005, 7.891], [-4.628, 2.652, 7.917], [-7.711, 2.646, 9.657], [-1.535, 2.721, 9.732], [-9.202, 0.028, 9.739], [-6.149, -0.052, 9.764], [-10.758, -2.643, 9.807], [-3.064, -0.01, 9.812], [-4.639, 2.632, 9.887], [0.003, 1.852, 10.318], [-7.695, -0.944, 10.349], [-6.277, 1.707, 10.388], [-3.018, 1.778, 10.404], [-9.189, 1.801, 10.428], [-4.615, -0.887, 10.491], [-1.515, 4.457, 10.494], [-7.575, -1.658, 12.596], [-2.304, 2.079, 12.66], [-10.522, -1.974, 12.741], [-5.031, 2.373, 12.74], [-8.343, 0.964, 13.215], [-2.971, -0.49, 13.197], [-0.448, 3.432, 13.354], [-5.818, -0.287, 13.509], [-10.265, -0.484, 15.229], [-4.882, 3.6, 15.251], [-7.732, -1.716, 15.39], [-2.351, 2.234, 15.391], [-5.625, 0.99, 16.009], [-0.247, 4.893, 15.925], [-3.1, -0.348, 16.122], [-8.487, 0.996, 16.109], [-2.144, 3.582, 17.879], [-7.523, -0.386, 17.909], [-10.381, -0.359, 18.08], [-4.995, 3.656, 18.099], [-2.906, 0.979, 18.633], [-8.29, 2.335, 18.63], [-0.376, 5.028, 18.815], [-5.755, 1.055, 18.854], [-10.186, 0.975, 20.633], [-4.81, -0.338, 20.631], [-7.656, -0.244, 20.767], [-2.269, 3.647, 20.691]]}, "structure_relaxed_in_r2scan": {"lattice_angstrom": [[0.0, 5.329, 0.0], [-10.768, -2.664, 0.0], [3.953, -0.545, 36.418]], "species": ["Lu", "Lu", "Si", "Si", "Si", "Si", "Lu", "Lu", "Lu", "Lu", "Si", "Si", "C", "C", "C", "C", "C", "C", "C", "Si", "Si", "Si", "Si", "Si", "Si", "Si", "C", "C", "C", "C", "C", "C", "C", "Si", "Si", "Si", "Si", "Si", "Si", "Si", "C", "C", "C", "C", "C", "C", "C", "Si", "Si", "Si", "Si", "Si", "Si", "Si", "C", "C", "C", "C", "C", "C", "C", "Si", "Si", "Si", "Si", "Si", "Si", "Si", "C", "C", "C", "C", "C", "C", "C", "Si", "Si", "Si", "Si", "Si", "Si", "Si", "C", "C", "C", "C", "C", "C", "C", "Si", "Si", "Si", "Si", "Si", "Si", "Si", "C", "C", "C", "C", "C", "C", "C", "Si", "Si", "Si", "Si", "Si", "Si", "Si", "C", "C", "C", "C", "C", "C", "C", "Si", "Si", "Si", "Si", "Si", "Si", "Si", "C", "C", "C", "C", "C", "C", "C", "Si", "Si", "Si", "Si", "Si", "Si", "Si", "Si", "Si", "Lu", "Lu", "Lu", "Lu", "Si", "Si", "Si", "Si", "Lu", "Lu", "Lu", "Lu", "Si", "Si", "Si", "Si", "Lu", "Lu", "Lu", "Lu", "Si", "Si", "Si", "Si", "Lu", "Lu"], "cartesian_positions_angstrom": [[-9.692, 2.925, -14.982], [-4.322, 1.564, -14.974], [-1.787, 0.393, -14.913], [-7.186, 1.613, -14.884], [-6.326, 0.153, -13.222], [-0.911, 4.434, -13.117], [-3.768, 4.225, -12.672], [-9.16, 0.384, -12.436], [-1.671, 1.847, -12.317], [-7.137, 2.809, -12.268], [-9.912, -2.187, -12.26], [-4.633, 1.476, -12.195], [-3.061, 3.504, -10.453], [-9.26, -1.784, -10.448], [-7.72, 0.954, -10.441], [-10.748, 0.842, -10.439], [-6.135, 3.564, -10.354], [-4.604, 0.895, -10.359], [-1.546, 0.886, -10.275], [-1.529, 4.422, -9.836], [-7.658, -0.827, -9.815], [-4.597, -0.929, -9.78], [-9.25, 1.757, -9.76], [-6.166, 1.781, -9.74], [-0.027, 1.782, -9.732], [-3.062, 1.782, -9.702], [-7.709, -0.882, -7.905], [-1.537, 4.42, -7.89], [-4.603, -0.886, -7.879], [-9.244, 1.783, -7.87], [-6.162, 1.773, -7.858], [-10.76, -0.89, -7.845], [-3.088, 1.778, -7.829], [-7.704, 2.67, -7.252], [-6.153, -0.006, -7.254], [-3.064, -0.009, -7.244], [-0.017, 5.322, -7.242], [-9.235, 0.004, -7.237], [-1.538, 2.667, -7.232], [-4.619, 2.668, -7.231], [-9.227, 0.002, -5.341], [-6.156, -0.003, -5.353], [-7.697, 2.67, -5.35], [-3.075, -0.005, -5.343], [-4.621, 2.666, -5.339], [-0.006, -0.002, -5.342], [-1.537, 2.663, -5.337], [-0.001, 1.775, -4.722], [-7.692, -0.887, -4.722], [-9.234, 1.778, -4.724], [-4.615, -0.888, -4.722], [-6.157, 1.777, -4.726], [-1.54, 4.438, -4.719], [-3.076, 1.774, -4.724], [0.0, 1.776, -2.831], [-7.692, -0.888, -2.831], [-9.23, 1.776, -2.831], [-4.615, -0.888, -2.831], [-6.153, 1.776, -2.831], [-1.538, 4.441, -2.831], [-3.077, 1.776, -2.831], [-1.538, 0.888, -2.204], [-9.23, -1.776, -2.204], [0.0, 3.553, -2.204], [-6.153, 3.553, -2.204], [-7.692, 0.888, -2.204], [-3.077, 3.553, -2.204], [-4.615, 0.888, -2.204], [-1.538, 0.888, -0.317], [-9.23, -1.776, -0.317], [0.0, 3.553, -0.317], [-6.153, 3.553, -0.317], [-7.692, 0.888, -0.317], [-3.077, 3.553, -0.317], [-4.615, 0.888, -0.317], [-9.23, 0.0, 0.314], [-6.153, 0.0, 0.314], [-7.692, 2.664, 0.314], [-3.077, 0.0, 0.314], [-4.615, 2.664, 0.314], [0.0, 0.0, 0.314], [-1.538, 2.664, 0.314], [-9.23, 0.0, 2.206], [-6.153, 0.0, 2.206], [-7.692, 2.664, 2.206], [-3.077, 0.0, 2.206], [-4.615, 2.664, 2.206], [0.0, 0.0, 2.206], [-1.538, 2.664, 2.206], [-1.538, 0.888, 2.831], [-9.23, -1.776, 2.831], [0.0, 3.553, 2.831], [-6.153, 3.553, 2.831], [-7.692, 0.888, 2.831], [-3.077, 3.553, 2.831], [-4.615, 0.888, 2.831], [-1.537, 0.894, 4.725], [-9.226, -1.774, 4.718], [-0.0, 3.553, 4.718], [-6.146, 3.551, 4.725], [-7.687, 0.894, 4.722], [-3.071, 3.551, 4.726], [-4.608, 0.882, 4.728], [0.006, 1.777, 5.344], [-7.686, -0.883, 5.336], [-9.234, 1.778, 5.335], [-4.607, -0.898, 5.355], [-6.141, 1.773, 5.348], [-1.533, 4.449, 5.341], [-3.078, 1.778, 5.355], [-7.682, -0.885, 7.218], [-9.239, 1.781, 7.22], [-6.137, 1.766, 7.244], [-10.758, -0.882, 7.241], [-1.526, 4.46, 7.231], [-4.601, -0.904, 7.26], [-3.076, 1.781, 7.261], [-7.693, 2.658, 7.817], [-9.212, 0.013, 7.851], [-1.527, 2.691, 7.843], [-6.139, -0.018, 7.87], [-10.76, 2.673, 7.881], [-3.065, -0.002, 7.874], [-4.618, 2.654, 7.917], [-7.698, 2.647, 9.66], [-1.52, 2.718, 9.718], [-9.188, 0.017, 9.759], [-6.126, -0.049, 9.766], [-10.752, -2.648, 9.825], [-3.051, 0.005, 9.772], [-4.622, 2.631, 9.895], [0.008, 1.851, 10.321], [-7.661, -0.948, 10.344], [-6.27, 1.704, 10.409], [-3.005, 1.773, 10.375], [-9.173, 1.796, 10.445], [-4.571, -0.88, 10.482], [-1.529, 4.46, 10.475], [-7.471, -1.672, 12.606], [-2.18, 2.023, 12.642], [-10.423, -2.007, 12.728], [-4.927, 2.4, 12.678], [-8.293, 0.95, 13.212], [-2.91, -0.532, 13.213], [-0.391, 3.417, 13.386], [-5.753, -0.27, 13.478], [-10.244, -0.527, 15.225], [-4.864, 3.592, 15.228], [-7.702, -1.711, 15.385], [-2.326, 2.249, 15.373], [-5.637, 0.97, 16.016], [-0.256, 4.874, 15.972], [-3.104, -0.324, 16.131], [-8.493, 1.016, 16.105], [-2.192, 3.564, 17.902], [-7.572, -0.398, 17.925], [-10.425, -0.332, 18.106], [-5.041, 3.679, 18.108], [-3.005, 0.971, 18.663], [-8.393, 2.326, 18.658], [-0.472, 5.065, 18.859], [-5.846, 1.096, 18.876], [-10.328, 0.964, 20.693], [-4.958, -0.354, 20.651], [-7.8, -0.228, 20.778], [-2.43, 3.669, 20.712]]}}, {"contact_face": "(001)", "contact_strains_percent": [4.0, -1.2], "area_angstrom2": 65.6, "formula": "C72Lu24Si97", "electron_barrier_eV": 0.87, "hole_barrier_eV": 2.04, "interface_energy_J_per_m2": 2.06, "rough_electron_barrier_at_the_opposite_face_eV": 1.69, "k_mesh": [4, 4, 1], "largest_force_eV_per_angstrom": 0.067, "relaxation_settled": true, "thickest_mixed_layer_angstrom": 0.0, "contact_atoms": 48, "contact_atoms_over_3.6_angstrom_from_the_semiconductors": 35, "structure_from_the_learned_potential": {"lattice_angstrom": [[-1.538, 7.993, 0.0], [-7.692, -2.664, 0.0], [1.864, 3.061, 38.246]], "species": ["Lu", "Lu", "Si", "Si", "Si", "Lu", "Lu", "Lu", "Si", "Si", "Si", "Lu", "C", "C", "C", "C", "C", "C", "C", "C", "Si", "Si", "Si", "Si", "Si", "Si", "Si", "Si", "C", "C", "C", "C", "C", "C", "C", "C", "Si", "Si", "Si", "Si", "Si", "Si", "Si", "Si", "C", "C", "C", "C", "C", "C", "C", "C", "Si", "Si", "Si", "Si", "Si", "Si", "Si", "Si", "C", "C", "C", "C", "C", "C", "C", "C", "Si", "Si", "Si", "Si", "Si", "Si", "Si", "Si", "C", "C", "C", "C", "C", "C", "C", "C", "Si", "Si", "Si", "Si", "Si", "Si", "Si", "Si", "C", "C", "C", "C", "C", "C", "C", "C", "Si", "Si", "Si", "Si", "Si", "Si", "Si", "Si", "C", "C", "C", "C", "C", "C", "C", "C", "Si", "Si", "Si", "Si", "Si", "Si", "Si", "Si", "C", "C", "C", "C", "C", "C", "C", "C", "Si", "Si", "Si", "Si", "Si", "Si", "Si", "Si", "C", "C", "C", "C", "C", "C", "C", "C", "Si", "Si", "Si", "Si", "Si", "Si", "Si", "Si", "Si", "Lu", "Si", "Si", "Si", "Lu", "Lu", "Si", "Si", "Si", "Lu", "Lu", "Lu", "Lu", "Lu", "Lu", "Si", "Si", "Si", "Si", "Si", "Si", "Lu", "Lu", "Lu", "Lu", "Lu", "Lu", "Si", "Si", "Si", "Si", "Si", "Si", "Lu", "Lu", "Lu"], "cartesian_positions_angstrom": [[-1.956, 2.424, -14.247], [-7.695, 3.141, -14.242], [-2.608, 7.386, -14.141], [-4.618, 3.898, -14.143], [-6.525, 0.218, -14.066], [-4.017, -1.234, -14.041], [-7.119, -2.01, -12.325], [-4.897, 1.845, -12.326], [-7.955, 1.03, -12.324], [-2.27, 0.522, -12.288], [-6.199, 4.365, -12.29], [-3.058, 5.317, -12.071], [-1.544, 0.838, -10.458], [-6.115, 3.579, -10.457], [-7.691, 0.885, -10.416], [-3.094, 3.569, -10.419], [-1.562, 6.223, -10.42], [-4.576, 6.193, -10.368], [-4.618, 0.893, -10.301], [-6.16, -1.779, -10.299], [-4.596, -0.901, -9.825], [-3.085, 1.806, -9.79], [-7.723, 4.429, -9.79], [-1.547, 4.443, -9.777], [-6.154, 1.769, -9.751], [-7.688, -0.888, -9.75], [-4.603, 4.444, -9.735], [-3.076, 7.09, -9.735], [-3.064, 1.779, -7.879], [-7.689, 4.426, -7.879], [-4.606, -0.895, -7.877], [-1.539, 4.44, -7.876], [-6.169, 1.79, -7.87], [-7.713, -0.885, -7.869], [-4.618, 4.434, -7.848], [-3.074, 7.108, -7.849], [-6.145, -0.007, -7.257], [-6.158, 5.332, -7.243], [-3.083, 0.0, -7.243], [-4.61, 2.659, -7.242], [-9.225, 5.324, -7.242], [-3.078, 5.328, -7.236], [-7.702, 2.668, -7.233], [-1.548, 2.67, -7.233], [-6.156, 0.0, -5.354], [-7.695, 2.664, -5.34], [-3.078, 0.002, -5.343], [-4.616, 2.659, -5.346], [-6.157, 5.327, -5.343], [0.002, 0.002, -5.345], [-1.541, 2.666, -5.34], [-3.077, 5.327, -5.342], [-7.691, -0.887, -4.724], [-1.54, 4.441, -4.718], [-4.616, -0.888, -4.726], [-6.155, 1.774, -4.724], [-7.692, 4.441, -4.721], [-3.077, 7.107, -4.725], [-3.078, 1.775, -4.721], [-4.618, 4.439, -4.725], [-7.692, -0.888, -2.831], [-1.538, 4.441, -2.831], [-4.615, -0.888, -2.831], [-6.153, 1.776, -2.831], [-7.692, 4.441, -2.831], [-3.077, 7.105, -2.831], [-3.077, 1.776, -2.831], [-4.615, 4.441, -2.831], [-1.538, 0.888, -2.204], [-3.077, 3.553, -2.204], [-6.153, -1.776, -2.204], [-7.692, 0.888, -2.204], [-1.538, 6.217, -2.204], [-4.615, 6.217, -2.204], [-4.615, 0.888, -2.204], [-6.153, 3.553, -2.204], [-1.538, 0.888, -0.317], [-3.077, 3.553, -0.317], [-6.153, -1.776, -0.317], [-7.692, 0.888, -0.317], [-1.538, 6.217, -0.317], [-4.615, 6.217, -0.317], [-4.615, 0.888, -0.317], [-6.153, 3.553, -0.317], [-6.153, 0.0, 0.314], [-7.692, 2.664, 0.314], [-3.077, 0.0, 0.314], [-4.615, 2.664, 0.314], [-6.153, 5.329, 0.314], [0.0, 0.0, 0.314], [-1.538, 2.664, 0.314], [-3.077, 5.329, 0.314], [-6.153, 0.0, 2.206], [-7.692, 2.664, 2.206], [-3.077, 0.0, 2.206], [-4.615, 2.664, 2.206], [-6.153, 5.329, 2.206], [0.0, 0.0, 2.206], [-1.538, 2.664, 2.206], [-3.077, 5.329, 2.206], [-1.538, 0.888, 2.831], [-3.077, 3.553, 2.831], [-6.153, -1.776, 2.831], [-7.692, 0.888, 2.831], [-1.538, 6.217, 2.831], [-4.615, 6.217, 2.831], [-4.615, 0.888, 2.831], [-6.153, 3.553, 2.831], [-1.54, 0.881, 4.716], [-3.074, 3.56, 4.728], [-6.157, -1.78, 4.728], [-7.699, 0.886, 4.725], [-1.53, 6.214, 4.735], [-4.608, 6.224, 4.716], [-4.619, 0.892, 4.722], [-6.154, 3.562, 4.725], [-7.704, -0.896, 5.34], [-1.536, 4.441, 5.368], [-4.613, -0.892, 5.331], [-6.166, 1.785, 5.333], [-7.69, 4.441, 5.368], [-3.067, 7.1, 5.35], [-3.072, 1.778, 5.33], [-4.614, 4.456, 5.341], [-3.068, 1.779, 7.217], [-4.611, -0.895, 7.217], [-6.171, 1.788, 7.221], [-7.714, -0.903, 7.233], [-4.612, 4.469, 7.234], [-3.057, 7.095, 7.252], [-1.534, 4.44, 7.291], [-7.687, 4.44, 7.292], [-6.167, -0.008, 7.78], [-4.614, 2.682, 7.781], [-3.065, -0.005, 7.818], [-1.541, 2.657, 7.89], [-6.147, 5.338, 7.891], [-3.075, 5.329, 7.908], [-9.228, 5.33, 7.908], [-7.695, 2.668, 7.925], [-6.178, -0.014, 9.627], [-4.613, 2.693, 9.628], [-3.064, -0.006, 9.687], [-3.078, 5.319, 9.84], [-9.222, 5.336, 9.841], [-1.546, 2.652, 9.843], [-6.144, 5.343, 9.846], [-7.683, 2.66, 9.894], [-6.078, 1.733, 10.25], [-4.632, -0.795, 10.308], [-3.163, 1.746, 10.31], [-7.647, -0.856, 10.411], [-4.618, 4.387, 10.41], [-3.102, 7.12, 10.453], [-1.568, 4.415, 10.548], [-7.682, 4.482, 10.55], [-4.912, 1.047, 12.173], [-7.639, 2.634, 12.746], [-4.639, 3.5, 12.832], [-6.889, -0.397, 12.837], [-2.798, 6.944, 12.841], [-5.81, 6.166, 12.871], [-2.104, 1.933, 12.879], [-2.621, -0.275, 14.709], [-8.183, 0.593, 14.717], [-6.15, 4.114, 14.72], [-3.057, 4.797, 14.74], [-7.225, -2.422, 14.742], [-5.139, 1.183, 14.861], [-7.791, 2.715, 16.612], [-5.767, 6.267, 16.607], [-2.165, 1.848, 16.604], [-2.712, 6.892, 16.617], [-6.816, -0.252, 16.626], [-4.73, 3.357, 16.623], [-2.596, -0.282, 18.477], [-8.236, 0.594, 18.485], [-6.174, 4.15, 18.484], [-5.176, 1.199, 18.478], [-3.112, 4.768, 18.486], [-7.229, -2.359, 18.491], [-7.813, 2.719, 20.339], [-5.759, 6.284, 20.339], [-2.174, 1.837, 20.352], [-2.714, 6.894, 20.356], [-6.816, -0.22, 20.351], [-4.736, 3.326, 20.334], [-2.616, -0.265, 22.236], [-8.266, 0.604, 22.232], [-6.16, 4.14, 22.162], [-5.174, 1.204, 22.21], [-3.122, 4.756, 22.212], [-7.246, -2.337, 22.212]]}, "structure_relaxed_in_r2scan": {"lattice_angstrom": [[-1.538, 7.993, 0.0], [-7.692, -2.664, 0.0], [1.899, 3.044, 38.261]], "species": ["Lu", "Lu", "Si", "Si", "Si", "Lu", "Lu", "Lu", "Si", "Si", "Si", "Lu", "C", "C", "C", "C", "C", "C", "C", "C", "Si", "Si", "Si", "Si", "Si", "Si", "Si", "Si", "C", "C", "C", "C", "C", "C", "C", "C", "Si", "Si", "Si", "Si", "Si", "Si", "Si", "Si", "C", "C", "C", "C", "C", "C", "C", "C", "Si", "Si", "Si", "Si", "Si", "Si", "Si", "Si", "C", "C", "C", "C", "C", "C", "C", "C", "Si", "Si", "Si", "Si", "Si", "Si", "Si", "Si", "C", "C", "C", "C", "C", "C", "C", "C", "Si", "Si", "Si", "Si", "Si", "Si", "Si", "Si", "C", "C", "C", "C", "C", "C", "C", "C", "Si", "Si", "Si", "Si", "Si", "Si", "Si", "Si", "C", "C", "C", "C", "C", "C", "C", "C", "Si", "Si", "Si", "Si", "Si", "Si", "Si", "Si", "C", "C", "C", "C", "C", "C", "C", "C", "Si", "Si", "Si", "Si", "Si", "Si", "Si", "Si", "C", "C", "C", "C", "C", "C", "C", "C", "Si", "Si", "Si", "Si", "Si", "Si", "Si", "Si", "Si", "Lu", "Si", "Si", "Si", "Lu", "Lu", "Si", "Si", "Si", "Lu", "Lu", "Lu", "Lu", "Lu", "Lu", "Si", "Si", "Si", "Si", "Si", "Si", "Lu", "Lu", "Lu", "Lu", "Lu", "Lu", "Si", "Si", "Si", "Si", "Si", "Si", "Lu", "Lu", "Lu"], "cartesian_positions_angstrom": [[-1.979, 2.432, -14.268], [-7.723, 3.165, -14.272], [-2.626, 7.409, -14.123], [-4.663, 3.909, -14.116], [-6.552, 0.221, -14.086], [-4.037, -1.22, -14.004], [-7.123, -1.999, -12.314], [-4.91, 1.834, -12.317], [-7.967, 1.051, -12.332], [-2.258, 0.61, -12.264], [-6.283, 4.309, -12.261], [-3.031, 5.307, -12.05], [-1.54, 0.839, -10.455], [-6.113, 3.578, -10.454], [-7.682, 0.883, -10.426], [-3.089, 3.562, -10.416], [-1.554, 6.223, -10.412], [-4.581, 6.196, -10.389], [-4.609, 0.887, -10.296], [-6.149, -1.782, -10.294], [-4.594, -0.901, -9.816], [-3.085, 1.802, -9.779], [-7.72, 4.434, -9.778], [-1.539, 4.441, -9.773], [-6.144, 1.762, -9.749], [-7.676, -0.89, -9.75], [-4.6, 4.444, -9.743], [-3.073, 7.09, -9.741], [-3.058, 1.777, -7.872], [-7.683, 4.423, -7.872], [-4.601, -0.897, -7.877], [-1.534, 4.437, -7.873], [-6.165, 1.788, -7.87], [-7.709, -0.885, -7.87], [-4.614, 4.436, -7.854], [-3.074, 7.106, -7.852], [-6.14, -0.009, -7.26], [-6.153, 5.332, -7.244], [-3.08, -0.002, -7.244], [-4.606, 2.66, -7.245], [-9.223, 5.322, -7.245], [-3.075, 5.327, -7.24], [-7.696, 2.666, -7.232], [-1.542, 2.667, -7.232], [-6.153, -0.0, -5.355], [-7.693, 2.662, -5.338], [-3.075, 0.001, -5.342], [-4.613, 2.66, -5.346], [-6.153, 5.326, -5.342], [0.005, 0.001, -5.346], [-1.538, 2.666, -5.338], [-3.074, 5.327, -5.343], [-7.69, -0.887, -4.725], [-1.538, 4.44, -4.719], [-4.614, -0.889, -4.727], [-6.153, 1.774, -4.725], [-7.689, 4.44, -4.722], [-3.075, 7.106, -4.725], [-3.075, 1.774, -4.722], [-4.615, 4.439, -4.725], [-7.692, -0.888, -2.831], [-1.538, 4.441, -2.831], [-4.615, -0.888, -2.831], [-6.153, 1.776, -2.831], [-7.692, 4.441, -2.831], [-3.077, 7.105, -2.831], [-3.077, 1.776, -2.831], [-4.615, 4.441, -2.831], [-1.538, 0.888, -2.204], [-3.077, 3.553, -2.204], [-6.153, -1.776, -2.204], [-7.692, 0.888, -2.204], [-1.538, 6.217, -2.204], [-4.615, 6.217, -2.204], [-4.615, 0.888, -2.204], [-6.153, 3.553, -2.204], [-1.538, 0.888, -0.317], [-3.077, 3.553, -0.317], [-6.153, -1.776, -0.317], [-7.692, 0.888, -0.317], [-1.538, 6.217, -0.317], [-4.615, 6.217, -0.317], [-4.615, 0.888, -0.317], [-6.153, 3.553, -0.317], [-6.153, 0.0, 0.314], [-7.692, 2.664, 0.314], [-3.077, 0.0, 0.314], [-4.615, 2.664, 0.314], [-6.153, 5.329, 0.314], [0.0, 0.0, 0.314], [-1.538, 2.664, 0.314], [-3.077, 5.329, 0.314], [-6.153, 0.0, 2.206], [-7.692, 2.664, 2.206], [-3.077, 0.0, 2.206], [-4.615, 2.664, 2.206], [-6.153, 5.329, 2.206], [0.0, 0.0, 2.206], [-1.538, 2.664, 2.206], [-3.077, 5.329, 2.206], [-1.538, 0.888, 2.831], [-3.077, 3.553, 2.831], [-6.153, -1.776, 2.831], [-7.692, 0.888, 2.831], [-1.538, 6.217, 2.831], [-4.615, 6.217, 2.831], [-4.615, 0.888, 2.831], [-6.153, 3.553, 2.831], [-1.54, 0.88, 4.715], [-3.074, 3.556, 4.724], [-6.156, -1.781, 4.725], [-7.699, 0.884, 4.722], [-1.532, 6.213, 4.732], [-4.609, 6.222, 4.715], [-4.619, 0.89, 4.721], [-6.154, 3.56, 4.722], [-7.702, -0.898, 5.34], [-1.537, 4.44, 5.365], [-4.613, -0.892, 5.333], [-6.166, 1.783, 5.334], [-7.691, 4.439, 5.366], [-3.067, 7.099, 5.354], [-3.072, 1.776, 5.333], [-4.612, 4.454, 5.339], [-3.071, 1.777, 7.214], [-4.613, -0.894, 7.214], [-6.17, 1.785, 7.214], [-7.709, -0.901, 7.224], [-4.613, 4.461, 7.223], [-3.06, 7.095, 7.255], [-1.537, 4.441, 7.282], [-7.693, 4.438, 7.282], [-6.168, -0.008, 7.791], [-4.616, 2.68, 7.79], [-3.068, -0.006, 7.832], [-1.54, 2.657, 7.886], [-6.149, 5.333, 7.885], [-3.081, 5.323, 7.912], [-9.228, 5.334, 7.913], [-7.693, 2.664, 7.926], [-6.183, -0.011, 9.633], [-4.622, 2.694, 9.632], [-3.07, -0.006, 9.697], [-3.092, 5.322, 9.842], [-9.232, 5.344, 9.845], [-1.552, 2.654, 9.818], [-6.152, 5.344, 9.815], [-7.686, 2.659, 9.894], [-6.081, 1.733, 10.27], [-4.636, -0.806, 10.322], [-3.16, 1.751, 10.322], [-7.662, -0.848, 10.414], [-4.636, 4.393, 10.413], [-3.107, 7.121, 10.463], [-1.581, 4.407, 10.544], [-7.683, 4.491, 10.547], [-4.891, 1.049, 12.214], [-7.634, 2.634, 12.749], [-4.668, 3.487, 12.842], [-6.893, -0.374, 12.847], [-2.792, 6.951, 12.851], [-5.81, 6.205, 12.906], [-2.13, 1.928, 12.902], [-2.615, -0.273, 14.735], [-8.19, 0.613, 14.728], [-6.163, 4.114, 14.733], [-3.075, 4.792, 14.729], [-7.233, -2.398, 14.741], [-5.171, 1.2, 14.89], [-7.795, 2.716, 16.641], [-5.749, 6.26, 16.612], [-2.148, 1.85, 16.605], [-2.715, 6.899, 16.624], [-6.825, -0.258, 16.639], [-4.734, 3.37, 16.638], [-2.576, -0.29, 18.475], [-8.228, 0.586, 18.487], [-6.169, 4.154, 18.482], [-5.189, 1.206, 18.486], [-3.12, 4.779, 18.498], [-7.242, -2.35, 18.489], [-7.77, 2.697, 20.357], [-5.717, 6.262, 20.368], [-2.131, 1.82, 20.371], [-2.682, 6.883, 20.379], [-6.805, -0.237, 20.366], [-4.713, 3.315, 20.347], [-2.604, -0.257, 22.256], [-8.261, 0.598, 22.263], [-6.137, 4.13, 22.178], [-5.174, 1.196, 22.195], [-3.114, 4.761, 22.2], [-7.237, -2.339, 22.231]]}}, {"contact_face": "(111)", "contact_strains_percent": [1.7, -5.0], "area_angstrom2": 57.4, "formula": "C63Lu20Si83", "electron_barrier_eV": 0.81, "hole_barrier_eV": 2.1, "interface_energy_J_per_m2": 2.01, "rough_electron_barrier_at_the_opposite_face_eV": 1.66, "k_mesh": [6, 4, 1], "largest_force_eV_per_angstrom": 0.051, "relaxation_settled": true, "thickest_mixed_layer_angstrom": 0.0, "contact_atoms": 40, "contact_atoms_over_3.6_angstrom_from_the_semiconductors": 24, "structure_from_the_learned_potential": {"lattice_angstrom": [[0.0, 5.329, 0.0], [-10.768, -2.664, 0.0], [2.469, -1.332, 36.235]], "species": ["Lu", "Lu", "Si", "Si", "Si", "Si", "Lu", "Lu", "Lu", "Si", "Lu", "Si", "C", "C", "C", "C", "C", "C", "C", "Si", "Si", "Si", "Si", "Si", "Si", "Si", "C", "C", "C", "C", "C", "C", "C", "Si", "Si", "Si", "Si", "Si", "Si", "Si", "C", "C", "C", "C", "C", "C", "C", "Si", "Si", "Si", "Si", "Si", "Si", "Si", "C", "C", "C", "C", "C", "C", "C", "Si", "Si", "Si", "Si", "Si", "Si", "Si", "C", "C", "C", "C", "C", "C", "C", "Si", "Si", "Si", "Si", "Si", "Si", "Si", "C", "C", "C", "C", "C", "C", "C", "Si", "Si", "Si", "Si", "Si", "Si", "Si", "C", "C", "C", "C", "C", "C", "C", "Si", "Si", "Si", "Si", "Si", "Si", "Si", "C", "C", "C", "C", "C", "C", "C", "Si", "Si", "Si", "Si", "Si", "Si", "Si", "C", "C", "C", "C", "C", "C", "C", "Si", "Si", "Si", "Si", "Si", "Si", "Si", "Si", "Si", "Lu", "Lu", "Si", "Lu", "Lu", "Si", "Si", "Si", "Lu", "Lu", "Lu", "Lu", "Si", "Si", "Si", "Si", "Lu", "Lu", "Lu", "Lu", "Si", "Si", "Si", "Si", "Lu", "Lu"], "cartesian_positions_angstrom": [[-0.762, 3.742, -15.024], [-6.159, 2.502, -15.013], [-6.868, -0.141, -14.9], [-1.491, 1.072, -14.851], [-8.041, -1.357, -13.231], [-2.564, -0.187, -13.118], [-8.662, 1.283, -12.732], [-3.274, 2.475, -12.537], [-0.088, 1.141, -12.33], [-0.665, 3.766, -12.296], [-5.69, 0.096, -12.254], [-6.216, 2.834, -12.242], [-0.018, 3.546, -10.455], [-7.664, 0.89, -10.462], [-6.152, 3.551, -10.437], [-9.288, -1.784, -10.414], [-3.071, 3.52, -10.368], [-4.586, 0.908, -10.373], [-1.526, 0.926, -10.351], [-7.751, -0.887, -9.858], [-9.214, 1.796, -9.814], [-1.584, 4.471, -9.792], [-4.552, -0.904, -9.771], [-6.147, 1.758, -9.751], [-3.055, 1.771, -9.723], [-0.02, 1.77, -9.681], [-7.692, -0.891, -7.922], [-9.233, 1.764, -7.904], [-1.535, 4.44, -7.876], [-4.622, -0.892, -7.874], [-6.159, 1.778, -7.868], [-3.077, 1.775, -7.828], [-10.763, -0.874, -7.822], [-7.699, 2.67, -7.265], [-6.162, -0.007, -7.258], [0.0, 5.32, -7.245], [-9.212, 0.0, -7.244], [-3.077, -0.005, -7.233], [-4.62, 2.662, -7.233], [-1.545, 2.674, -7.22], [-9.223, 0.003, -5.347], [-6.158, -0.002, -5.354], [-7.697, 2.667, -5.359], [-3.078, -0.005, -5.338], [-4.62, 2.665, -5.339], [0.001, -0.003, -5.347], [-1.539, 2.667, -5.331], [0.004, 1.777, -4.724], [-7.691, -0.89, -4.724], [-9.228, 1.778, -4.724], [-4.62, -0.889, -4.722], [-6.158, 1.776, -4.727], [-1.538, 4.442, -4.718], [-3.08, 1.776, -4.72], [0.0, 1.776, -2.831], [-7.692, -0.888, -2.831], [-9.23, 1.776, -2.831], [-4.615, -0.888, -2.831], [-6.153, 1.776, -2.831], [-1.538, 4.441, -2.831], [-3.077, 1.776, -2.831], [-1.538, 0.888, -2.204], [-9.23, -1.776, -2.204], [0.0, 3.553, -2.204], [-6.153, 3.553, -2.204], [-7.692, 0.888, -2.204], [-3.077, 3.553, -2.204], [-4.615, 0.888, -2.204], [-1.538, 0.888, -0.317], [-9.23, -1.776, -0.317], [0.0, 3.553, -0.317], [-6.153, 3.553, -0.317], [-7.692, 0.888, -0.317], [-3.077, 3.553, -0.317], [-4.615, 0.888, -0.317], [-9.23, 0.0, 0.314], [-6.153, 0.0, 0.314], [-7.692, 2.664, 0.314], [-3.077, 0.0, 0.314], [-4.615, 2.664, 0.314], [0.0, 0.0, 0.314], [-1.538, 2.664, 0.314], [-9.23, 0.0, 2.206], [-6.153, 0.0, 2.206], [-7.692, 2.664, 2.206], [-3.077, 0.0, 2.206], [-4.615, 2.664, 2.206], [0.0, 0.0, 2.206], [-1.538, 2.664, 2.206], [-1.538, 0.888, 2.831], [-9.23, -1.776, 2.831], [0.0, 3.553, 2.831], [-6.153, 3.553, 2.831], [-7.692, 0.888, 2.831], [-3.077, 3.553, 2.831], [-4.615, 0.888, 2.831], [-1.534, 0.89, 4.728], [-9.232, -1.784, 4.73], [-0.004, 3.548, 4.734], [-6.154, 3.56, 4.719], [-7.699, 0.887, 4.722], [-3.073, 3.556, 4.723], [-4.61, 0.893, 4.713], [0.006, 1.77, 5.359], [-7.697, -0.888, 5.345], [-9.237, 1.766, 5.361], [-4.611, -0.88, 5.334], [-6.154, 1.778, 5.32], [-1.54, 4.446, 5.354], [-3.073, 1.778, 5.341], [-6.152, 1.779, 7.194], [-4.61, -0.868, 7.223], [-3.071, 1.788, 7.237], [-7.696, -0.893, 7.241], [-1.547, 4.456, 7.262], [-10.756, -0.897, 7.267], [-9.241, 1.756, 7.276], [-4.629, 2.681, 7.812], [-6.155, 0.012, 7.831], [-7.679, 2.65, 7.839], [-1.524, 2.674, 7.853], [-3.09, 0.023, 7.884], [-0.008, 5.323, 7.9], [-9.22, -0.024, 7.918], [-4.643, 2.7, 9.683], [-6.154, 0.006, 9.704], [-7.66, 2.626, 9.709], [-1.51, 2.69, 9.736], [-3.109, 0.058, 9.844], [-0.017, 5.31, 9.836], [-9.207, -0.047, 9.897], [-3.088, 1.921, 10.294], [-6.134, 1.752, 10.401], [-7.586, -0.968, 10.411], [-4.676, -0.894, 10.406], [-9.189, 1.783, 10.4], [-1.602, 4.428, 10.453], [-0.043, 1.759, 10.478], [-2.955, 3.232, 12.453], [-8.534, 2.301, 12.622], [-3.594, 0.578, 12.672], [-9.079, -0.37, 12.731], [-6.51, 0.983, 12.924], [-5.903, 3.604, 13.12], [-0.47, 4.773, 13.214], [-1.1, 2.057, 13.372], [-2.311, 0.832, 15.168], [-7.706, -0.478, 15.176], [-3.037, 3.496, 15.296], [-8.397, 2.185, 15.337], [-5.178, 0.894, 15.746], [-10.526, -0.459, 15.897], [-0.464, 4.87, 16.078], [-5.855, 3.562, 16.023], [-1.609, 3.62, 17.813], [-6.979, 2.299, 17.792], [-7.684, -0.366, 17.983], [-2.302, 0.96, 18.006], [-4.423, 3.687, 18.504], [-9.811, 2.322, 18.549], [-10.514, -0.34, 18.755], [-5.119, 1.024, 18.692], [-0.873, 1.063, 20.535], [-6.252, -0.223, 20.462], [-6.961, 2.431, 20.61], [-1.576, 3.732, 20.685]]}, "structure_relaxed_in_r2scan": {"lattice_angstrom": [[0.0, 5.329, 0.0], [-10.768, -2.664, 0.0], [2.455, -1.113, 36.306]], "species": ["Lu", "Lu", "Si", "Si", "Si", "Si", "Lu", "Lu", "Lu", "Si", "Lu", "Si", "C", "C", "C", "C", "C", "C", "C", "Si", "Si", "Si", "Si", "Si", "Si", "Si", "C", "C", "C", "C", "C", "C", "C", "Si", "Si", "Si", "Si", "Si", "Si", "Si", "C", "C", "C", "C", "C", "C", "C", "Si", "Si", "Si", "Si", "Si", "Si", "Si", "C", "C", "C", "C", "C", "C", "C", "Si", "Si", "Si", "Si", "Si", "Si", "Si", "C", "C", "C", "C", "C", "C", "C", "Si", "Si", "Si", "Si", "Si", "Si", "Si", "C", "C", "C", "C", "C", "C", "C", "Si", "Si", "Si", "Si", "Si", "Si", "Si", "C", "C", "C", "C", "C", "C", "C", "Si", "Si", "Si", "Si", "Si", "Si", "Si", "C", "C", "C", "C", "C", "C", "C", "Si", "Si", "Si", "Si", "Si", "Si", "Si", "C", "C", "C", "C", "C", "C", "C", "Si", "Si", "Si", "Si", "Si", "Si", "Si", "Si", "Si", "Lu", "Lu", "Si", "Lu", "Lu", "Si", "Si", "Si", "Lu", "Lu", "Lu", "Lu", "Si", "Si", "Si", "Si", "Lu", "Lu", "Lu", "Lu", "Si", "Si", "Si", "Si", "Lu", "Lu"], "cartesian_positions_angstrom": [[-0.74, 3.574, -14.996], [-6.138, 2.373, -15.015], [-6.831, -0.261, -14.924], [-1.45, 0.925, -14.856], [-8.005, -1.429, -13.257], [-2.534, -0.342, -13.107], [-8.621, 1.203, -12.716], [-3.208, 2.299, -12.463], [-0.049, 1.042, -12.321], [-0.624, 3.681, -12.282], [-5.663, 0.059, -12.225], [-6.166, 2.796, -12.254], [-0.035, 3.587, -10.428], [-7.671, 0.903, -10.455], [-6.147, 3.557, -10.448], [-9.297, -1.762, -10.402], [-3.078, 3.544, -10.371], [-4.577, 0.926, -10.369], [-1.55, 0.966, -10.374], [-7.753, -0.876, -9.856], [-9.222, 1.82, -9.805], [-1.597, 4.501, -9.788], [-4.552, -0.884, -9.763], [-6.144, 1.776, -9.753], [-3.062, 1.799, -9.695], [-0.035, 1.807, -9.696], [-7.693, -0.882, -7.918], [-9.236, 1.777, -7.896], [-1.543, 4.463, -7.874], [-4.625, -0.878, -7.869], [-6.158, 1.791, -7.868], [-3.08, 1.791, -7.82], [-10.77, -0.858, -7.832], [-7.7, 2.679, -7.263], [-6.166, 0.006, -7.258], [-0.002, 5.338, -7.248], [-9.216, 0.012, -7.248], [-3.082, 0.012, -7.228], [-4.624, 2.676, -7.229], [-1.546, 2.691, -7.22], [-9.225, 0.009, -5.348], [-6.159, 0.007, -5.353], [-7.698, 2.674, -5.357], [-3.08, 0.004, -5.335], [-4.622, 2.674, -5.336], [-0.0, 0.006, -5.348], [-1.539, 2.676, -5.331], [0.003, 1.784, -4.724], [-7.693, -0.882, -4.725], [-9.23, 1.784, -4.725], [-4.622, -0.881, -4.72], [-6.16, 1.782, -4.726], [-1.539, 4.449, -4.717], [-3.081, 1.784, -4.72], [0.0, 1.776, -2.831], [-7.692, -0.888, -2.831], [-9.23, 1.776, -2.831], [-4.615, -0.888, -2.831], [-6.153, 1.776, -2.831], [-1.538, 4.441, -2.831], [-3.077, 1.776, -2.831], [-1.538, 0.888, -2.204], [-9.23, -1.776, -2.204], [0.0, 3.553, -2.204], [-6.153, 3.553, -2.204], [-7.692, 0.888, -2.204], [-3.077, 3.553, -2.204], [-4.615, 0.888, -2.204], [-1.538, 0.888, -0.317], [-9.23, -1.776, -0.317], [0.0, 3.553, -0.317], [-6.153, 3.553, -0.317], [-7.692, 0.888, -0.317], [-3.077, 3.553, -0.317], [-4.615, 0.888, -0.317], [-9.23, 0.0, 0.314], [-6.153, 0.0, 0.314], [-7.692, 2.664, 0.314], [-3.077, 0.0, 0.314], [-4.615, 2.664, 0.314], [0.0, 0.0, 0.314], [-1.538, 2.664, 0.314], [-9.23, 0.0, 2.206], [-6.153, 0.0, 2.206], [-7.692, 2.664, 2.206], [-3.077, 0.0, 2.206], [-4.615, 2.664, 2.206], [0.0, 0.0, 2.206], [-1.538, 2.664, 2.206], [-1.538, 0.888, 2.831], [-9.23, -1.776, 2.831], [0.0, 3.553, 2.831], [-6.153, 3.553, 2.831], [-7.692, 0.888, 2.831], [-3.077, 3.553, 2.831], [-4.615, 0.888, 2.831], [-1.535, 0.891, 4.726], [-9.231, -1.781, 4.729], [-0.006, 3.551, 4.733], [-6.154, 3.561, 4.719], [-7.698, 0.89, 4.718], [-3.075, 3.556, 4.724], [-4.612, 0.893, 4.711], [0.005, 1.774, 5.358], [-7.697, -0.884, 5.344], [-9.237, 1.769, 5.358], [-4.611, -0.877, 5.338], [-6.154, 1.78, 5.322], [-1.543, 4.449, 5.355], [-3.075, 1.777, 5.341], [-6.152, 1.781, 7.19], [-4.611, -0.867, 7.228], [-3.075, 1.784, 7.233], [-7.696, -0.886, 7.235], [-1.549, 4.456, 7.261], [-10.76, -0.891, 7.264], [-9.239, 1.762, 7.266], [-4.63, 2.68, 7.817], [-6.155, 0.017, 7.839], [-7.679, 2.658, 7.834], [-1.532, 2.675, 7.856], [-3.089, 0.022, 7.894], [-0.007, 5.326, 7.901], [-9.22, -0.018, 7.916], [-4.64, 2.696, 9.682], [-6.151, 0.033, 9.713], [-7.661, 2.647, 9.695], [-1.529, 2.698, 9.735], [-3.1, 0.056, 9.864], [-0.007, 5.33, 9.827], [-9.206, -0.028, 9.885], [-3.097, 1.916, 10.311], [-6.14, 1.782, 10.414], [-7.578, -0.948, 10.414], [-4.683, -0.9, 10.413], [-9.186, 1.802, 10.393], [-1.564, 4.44, 10.485], [-0.053, 1.785, 10.457], [-3.002, 3.092, 12.555], [-8.566, 2.192, 12.646], [-3.577, 0.433, 12.685], [-9.084, -0.477, 12.69], [-6.551, 0.883, 13.036], [-5.926, 3.521, 13.06], [-0.499, 4.623, 13.293], [-1.085, 1.93, 13.31], [-2.301, 0.797, 15.188], [-7.703, -0.5, 15.151], [-3.02, 3.473, 15.319], [-8.398, 2.166, 15.346], [-5.187, 0.867, 15.786], [-10.55, -0.502, 15.905], [-0.446, 4.824, 16.126], [-5.832, 3.543, 16.004], [-1.607, 3.62, 17.874], [-6.981, 2.309, 17.815], [-7.661, -0.362, 18.028], [-2.27, 0.961, 18.065], [-4.429, 3.722, 18.538], [-9.794, 2.356, 18.585], [-10.464, -0.313, 18.799], [-5.092, 1.059, 18.731], [-0.863, 1.121, 20.612], [-6.242, -0.143, 20.51], [-6.94, 2.516, 20.64], [-1.532, 3.798, 20.734]]}}, {"contact_face": "(001)", "contact_strains_percent": [1.0, -4.7], "area_angstrom2": 41.0, "formula": "C45Lu14Si61", "electron_barrier_eV": 0.94, "hole_barrier_eV": 1.97, "interface_energy_J_per_m2": 2.14, "rough_electron_barrier_at_the_opposite_face_eV": 1.7, "k_mesh": [6, 4, 1], "largest_force_eV_per_angstrom": 0.078, "relaxation_settled": true, "thickest_mixed_layer_angstrom": 0.0, "contact_atoms": 28, "contact_atoms_over_3.6_angstrom_from_the_semiconductors": 17, "structure_from_the_learned_potential": {"lattice_angstrom": [[0.0, 5.329, 0.0], [-7.692, -2.664, 0.0], [0.843, 2.807, 37.211]], "species": ["Lu", "Si", "Si", "Lu", "Lu", "Lu", "Si", "Si", "Si", "C", "C", "C", "C", "C", "Si", "Si", "Si", "Si", "Si", "C", "C", "C", "C", "C", "Si", "Si", "Si", "Si", "Si", "C", "C", "C", "C", "C", "Si", "Si", "Si", "Si", "Si", "C", "C", "C", "C", "C", "Si", "Si", "Si", "Si", "Si", "C", "C", "C", "C", "C", "Si", "Si", "Si", "Si", "Si", "C", "C", "C", "C", "C", "Si", "Si", "Si", "Si", "Si", "C", "C", "C", "C", "C", "Si", "Si", "Si", "Si", "Si", "C", "C", "C", "C", "C", "Si", "Si", "Si", "Si", "Si", "C", "C", "C", "C", "C", "Si", "Si", "Si", "Si", "Si", "Si", "Lu", "Si", "Si", "Lu", "Si", "Lu", "Si", "Lu", "Lu", "Lu", "Si", "Si", "Si", "Si", "Lu", "Lu", "Lu", "Lu", "Si", "Si"], "cartesian_positions_angstrom": [[-2.039, 1.321, -14.706], [-4.797, 2.734, -14.563], [-0.881, 4.046, -14.536], [-5.843, 0.033, -14.53], [-3.094, 3.871, -12.654], [-6.875, 2.795, -12.52], [-0.144, 2.844, -12.444], [-4.386, 1.11, -12.328], [-1.866, 1.196, -12.074], [-0.006, 3.55, -10.51], [-6.158, -1.794, -10.4], [-4.583, 0.892, -10.392], [-3.08, 3.552, -10.351], [-1.551, 0.898, -10.279], [-4.626, -0.915, -9.806], [-6.135, 1.778, -9.794], [-1.563, 4.41, -9.777], [-7.649, -0.894, -9.765], [-3.095, 1.825, -9.702], [-6.161, 1.764, -7.891], [-4.62, -0.883, -7.884], [-1.525, 4.433, -7.88], [-7.689, -0.876, -7.876], [-3.084, 1.775, -7.833], [-7.69, -2.664, -7.251], [-3.079, -0.01, -7.243], [-4.626, 2.671, -7.241], [-6.149, -0.002, -7.24], [-1.536, 2.665, -7.23], [-6.154, 0.001, -5.343], [-3.076, -0.005, -5.344], [-4.622, 2.665, -5.344], [0.001, 0.001, -5.351], [-1.537, 2.664, -5.338], [0.001, 1.776, -4.72], [-4.616, -0.889, -4.72], [-6.156, 1.776, -4.72], [-1.538, 4.441, -4.721], [-3.079, 1.775, -4.724], [0.0, 1.776, -2.831], [-4.615, -0.888, -2.831], [-6.153, 1.776, -2.831], [-1.538, 4.441, -2.831], [-3.077, 1.776, -2.831], [-1.538, 0.888, -2.204], [-6.153, -1.776, -2.204], [0.0, 3.553, -2.204], [-3.077, 3.553, -2.204], [-4.615, 0.888, -2.204], [-1.538, 0.888, -0.317], [-6.153, -1.776, -0.317], [0.0, 3.553, -0.317], [-3.077, 3.553, -0.317], [-4.615, 0.888, -0.317], [-6.153, 0.0, 0.314], [-3.077, 0.0, 0.314], [-4.615, 2.664, 0.314], [0.0, 0.0, 0.314], [-1.538, 2.664, 0.314], [-6.153, 0.0, 2.206], [-3.077, 0.0, 2.206], [-4.615, 2.664, 2.206], [0.0, 0.0, 2.206], [-1.538, 2.664, 2.206], [-1.538, 0.888, 2.831], [-6.153, -1.776, 2.831], [0.0, 3.553, 2.831], [-3.077, 3.553, 2.831], [-4.615, 0.888, 2.831], [-1.536, 0.898, 4.722], [-6.151, -1.784, 4.728], [0.004, 3.556, 4.722], [-3.082, 3.558, 4.724], [-4.617, 0.883, 4.724], [0.011, 1.782, 5.342], [-4.624, -0.891, 5.358], [-6.148, 1.767, 5.359], [-1.539, 4.448, 5.334], [-3.084, 1.78, 5.34], [-1.54, 4.45, 7.218], [-3.092, 1.781, 7.225], [-7.672, -0.879, 7.234], [-6.143, 1.764, 7.271], [-4.632, -0.888, 7.271], [-1.54, 2.656, 7.812], [-7.683, 2.674, 7.834], [-3.085, 0.009, 7.847], [-4.614, 2.666, 7.904], [-6.156, 0.001, 7.932], [-1.538, 2.646, 9.665], [-7.684, -2.646, 9.708], [-3.077, 0.008, 9.733], [-4.615, 2.667, 9.83], [-6.153, 0.001, 9.959], [-1.524, 4.424, 10.231], [-3.042, 1.779, 10.445], [-0.073, 1.744, 10.449], [-4.533, -0.896, 10.465], [-6.194, 1.849, 10.478], [-1.233, 4.086, 12.455], [-6.219, 0.104, 12.89], [-3.624, -1.29, 12.933], [-6.99, 2.767, 12.899], [-2.133, 1.465, 13.149], [-3.99, 0.189, 14.908], [-5.074, 2.795, 14.997], [-0.051, 1.546, 15.068], [-1.131, 4.164, 15.145], [-2.264, 1.498, 16.909], [-6.077, 0.181, 16.932], [-3.376, 4.111, 16.903], [-7.166, 2.801, 16.966], [-3.943, 0.228, 18.817], [-0.087, 1.585, 18.846], [-5.028, 2.84, 18.834], [-1.206, 4.178, 18.842], [-2.254, 1.497, 20.742], [-6.076, 0.182, 20.755], [-3.376, 4.113, 20.736], [-7.163, 2.791, 20.749]]}, "structure_relaxed_in_r2scan": {"lattice_angstrom": [[0.0, 5.329, 0.0], [-7.692, -2.664, 0.0], [0.777, 2.804, 37.228]], "species": ["Lu", "Si", "Si", "Lu", "Lu", "Lu", "Si", "Si", "Si", "C", "C", "C", "C", "C", "Si", "Si", "Si", "Si", "Si", "C", "C", "C", "C", "C", "Si", "Si", "Si", "Si", "Si", "C", "C", "C", "C", "C", "Si", "Si", "Si", "Si", "Si", "C", "C", "C", "C", "C", "Si", "Si", "Si", "Si", "Si", "C", "C", "C", "C", "C", "Si", "Si", "Si", "Si", "Si", "C", "C", "C", "C", "C", "Si", "Si", "Si", "Si", "Si", "C", "C", "C", "C", "C", "Si", "Si", "Si", "Si", "Si", "C", "C", "C", "C", "C", "Si", "Si", "Si", "Si", "Si", "C", "C", "C", "C", "C", "Si", "Si", "Si", "Si", "Si", "Si", "Lu", "Si", "Si", "Lu", "Si", "Lu", "Si", "Lu", "Lu", "Lu", "Si", "Si", "Si", "Si", "Lu", "Lu", "Lu", "Lu", "Si", "Si"], "cartesian_positions_angstrom": [[-2.047, 1.351, -14.702], [-4.734, 2.77, -14.626], [-0.842, 4.068, -14.535], [-5.821, 0.06, -14.535], [-3.058, 3.852, -12.673], [-6.803, 2.818, -12.529], [-0.149, 2.836, -12.433], [-4.403, 1.017, -12.306], [-1.857, 1.146, -12.065], [-0.018, 3.55, -10.514], [-6.166, -1.792, -10.392], [-4.594, 0.892, -10.376], [-3.085, 3.551, -10.355], [-1.564, 0.902, -10.266], [-4.628, -0.917, -9.805], [-6.142, 1.784, -9.791], [-1.574, 4.413, -9.778], [-7.657, -0.896, -9.761], [-3.107, 1.829, -9.698], [-6.166, 1.762, -7.887], [-4.624, -0.886, -7.879], [-1.528, 4.436, -7.875], [-7.693, -0.873, -7.869], [-3.089, 1.777, -7.827], [-7.694, -2.663, -7.253], [-3.084, -0.009, -7.246], [-4.63, 2.67, -7.241], [-6.15, -0.003, -7.24], [-1.54, 2.668, -7.232], [-6.155, 0.003, -5.342], [-3.078, -0.006, -5.344], [-4.624, 2.665, -5.343], [-0.001, 0.003, -5.35], [-1.539, 2.666, -5.338], [-0.0, 1.778, -4.723], [-4.618, -0.888, -4.722], [-6.157, 1.777, -4.722], [-1.539, 4.442, -4.723], [-3.08, 1.774, -4.726], [0.0, 1.776, -2.831], [-4.615, -0.888, -2.831], [-6.153, 1.776, -2.831], [-1.538, 4.441, -2.831], [-3.077, 1.776, -2.831], [-1.538, 0.888, -2.204], [-6.153, -1.776, -2.204], [0.0, 3.553, -2.204], [-3.077, 3.553, -2.204], [-4.615, 0.888, -2.204], [-1.538, 0.888, -0.317], [-6.153, -1.776, -0.317], [0.0, 3.553, -0.317], [-3.077, 3.553, -0.317], [-4.615, 0.888, -0.317], [-6.153, 0.0, 0.314], [-3.077, 0.0, 0.314], [-4.615, 2.664, 0.314], [0.0, 0.0, 0.314], [-1.538, 2.664, 0.314], [-6.153, 0.0, 2.206], [-3.077, 0.0, 2.206], [-4.615, 2.664, 2.206], [0.0, 0.0, 2.206], [-1.538, 2.664, 2.206], [-1.538, 0.888, 2.831], [-6.153, -1.776, 2.831], [0.0, 3.553, 2.831], [-3.077, 3.553, 2.831], [-4.615, 0.888, 2.831], [-1.535, 0.896, 4.72], [-6.149, -1.782, 4.725], [0.005, 3.557, 4.719], [-3.08, 3.558, 4.722], [-4.614, 0.884, 4.722], [0.013, 1.783, 5.34], [-4.62, -0.889, 5.358], [-6.145, 1.769, 5.357], [-1.537, 4.448, 5.335], [-3.081, 1.78, 5.34], [-1.534, 4.452, 7.213], [-3.086, 1.784, 7.223], [-7.669, -0.878, 7.228], [-6.138, 1.769, 7.267], [-4.622, -0.888, 7.263], [-1.534, 2.66, 7.815], [-7.679, 2.677, 7.841], [-3.078, 0.009, 7.851], [-4.607, 2.67, 7.91], [-6.147, 0.001, 7.918], [-1.532, 2.663, 9.662], [-7.676, -2.635, 9.713], [-3.063, 0.008, 9.73], [-4.604, 2.669, 9.833], [-6.138, 0.006, 9.944], [-1.516, 4.432, 10.233], [-3.029, 1.778, 10.474], [-0.07, 1.766, 10.432], [-4.518, -0.896, 10.454], [-6.182, 1.853, 10.467], [-1.223, 4.08, 12.454], [-6.232, 0.088, 12.872], [-3.597, -1.295, 12.975], [-7.005, 2.74, 12.986], [-2.127, 1.453, 13.165], [-3.983, 0.181, 14.919], [-5.059, 2.78, 15.019], [-0.055, 1.533, 15.063], [-1.195, 4.156, 15.15], [-2.264, 1.472, 16.914], [-6.088, 0.155, 16.941], [-3.4, 4.079, 16.918], [-7.179, 2.761, 16.957], [-3.954, 0.241, 18.812], [-0.106, 1.609, 18.845], [-5.076, 2.845, 18.844], [-1.23, 4.203, 18.851], [-2.235, 1.481, 20.722], [-6.09, 0.155, 20.759], [-3.396, 4.083, 20.726], [-7.191, 2.773, 20.769]]}}], "notes_on_the_results": {"notes": ["the search could add or remove atoms at the chemical potentials given, as if from a reservoir, and the interface energy includes what that gained; had the two crystals been their only source, with pure elements left over, the same cells would give 2.08 J/m², or less if those elements reacted in turn"]}, "run_times": ["structure search with the learned potential PET-MAD, 5 runs (120 to 193 atoms): 678 to 991 s each on 16 vCPUs (AMD EPYC).", "r²SCAN relaxation in our DFT code, 4 runs (120 to 193 atoms): 106 to 466 s each on 16 vCPUs (AMD EPYC, Intel Xeon).", "r²SCAN single point in our DFT code, 4 runs (120 to 193 atoms): 137 to 1,200 s each on 16 vCPUs (AMD EPYC, Intel Xeon)."]}